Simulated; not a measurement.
{"formula": "Pr3Ag4Sn4", "space_group": "Immm", "property": "orbital make-up of the electronic states", "method": {"name": "r²SCAN, with Löwdin's projections of the states", "program": "our DFT code", "known_error": "In our tests on 61 crystals, our DFT code and VASP agreed within 0.05 eV on a centre and 1 point on a share nine times in ten, but another choice of orbitals often changes a share by 10 to 60% of itself, and typically moves a centre by 0.1 eV, or by 0.3 for an early metal's d and 0.7 for a metal's p."}, "notes": ["Our DFT code projects the states on free atoms' orbitals, made orthogonal by Löwdin's method, and our own script averages over energy, so counts and shares are approximate.", "A shell's centre is the mean energy of the middle 80% of its filled states, over all its element's atoms, and its marks are the means around their 10% and 90% points. Its count includes its share of the bonds, so a formally empty shell has one too.", "Energies are from the Fermi level, and states are counted down to −12 eV, or −17 for Pr 5d, Sn 5s and Sn 5p. A shell may have gaps between its marks, so its centre is a mean and needn't be a level. Weight in a distant band can pull a mark far out, and the centre too.", "Densities of states are of both spins, and are converged to about 5%, except beside narrow peaks and in dips. Those at the Fermi level are averaged over about 0.1 eV, so beside a steep edge they take in its tail.", "The rest of the states lies in shells that aren't named, such as most elements' outer s, or in no orbital, as between the atoms. Most metals' empty p shells aren't projected on, so their neighbours' counts and shares take in part of that weight.", "The d shell of Pr is wide enough to take in part of the neighbours' states, so its weight in the filled states and at the Fermi level can be too high.", "These states are calculated without spin–orbit coupling, which would split Sn 5p.", "The remaining notes are on the crystal's structure and ground state.", "Pr is calculated as trivalent, with its 4f electrons held in the core, so their moment and levels are left out. Its PAW file is pslibrary's, regenerated with an added f projector that was set by agreement with VASP.", "The ground state's values with spin–orbit coupling are our DFT code's without it, plus the changes that VASP finds in r²SCAN, since our DFT code can't add it with our PAW files that hold 4f electrons in the core."], "values": {"filled_shells": {"Pr 5d": {"electrons_per_atom": 2.2, "centre_eV": -2.02, "lower_mark_eV": -6.4, "upper_mark_eV": -0.4}, "Ag 4d": {"electrons_per_atom": 9.8, "centre_eV": -5.06, "lower_mark_eV": -5.7, "upper_mark_eV": -4.1}, "Sn 5s": {"electrons_per_atom": 1.4, "centre_eV": -7.57, "lower_mark_eV": -8.8, "upper_mark_eV": -3.3}, "Sn 5p": {"electrons_per_atom": 3.1, "centre_eV": -2.3, "lower_mark_eV": -5.4, "upper_mark_eV": -0.7}}, "states_at_the_fermi_level_per_eV_per_atom": 0.2, "mean_states_per_eV_per_atom_in_ranges_from_the_fermi_level": {"−1.5 to 0 eV": 0.6, "−0.3 to 0 eV": 0.28, "0 to 0.3 eV": 0.17, "0 to 1.5 eV": 0.32}, "shares_at_the_fermi_level_percent": {"Pr 5d": 49, "Sn 5p": 35, "Ag 4d": 7, "Sn 5s": 2, "the rest": 7}, "states_at_the_fermi_level_per_eV_per_atom_of_its_element": {"Pr 5d": 0.37, "Ag 4d": 0.038, "Sn 5s": 0.012, "Sn 5p": 0.2}}, "structure": {"cell": {"a": 4.696, "b": 7.403, "c": 15.606}, "sites": [["Pr", "2a", 0, 0, 0], ["Pr", "4j", 0.5, 0, 0.3696], ["Ag", "8l", 0, 0.3067, 0.3304], ["Sn", "4h", 0, 0.1935, 0.5], ["Sn", "4i", 0, 0, 0.2156]], "relaxed_in": "r²SCAN", "starting_structure": "a calculated one from the Materials Project"}, "ground_state": {"method": "r²SCAN", "program": "our DFT code", "energy_above_hull_meV_per_atom": 0, "magnetic_order_without_4f_moments": "none"}, "notes_on_the_results": {"notes": ["Within 1.5 eV of the Fermi level the density of states, per eV and atom and averaged over about 0.1 eV, is highest (0.98) at −1.10 eV. It stays above half of that from −1.73 to −0.63 eV, which reaches beyond those 1.5 eV. Within 1.5 eV of the Fermi level it is lowest (0.16) at +0.15 eV."]}, "run_times": {"this_property": ["Our DFT code, r²SCAN single point with density of states (11 atoms, 8×8×8 k-mesh, 15×15×15 k-mesh for the density of states): 87 s on 16 vCPUs (AMD EPYC)."]}}